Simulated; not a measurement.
{"formula": "ZrNi5", "space_group": "P6/mmm", "property": "orbital make-up of the electronic states", "method": {"name": "r²SCAN, with Löwdin's projections of the states", "program": "our DFT code", "known_error": "In our tests on 61 crystals, our DFT code and VASP agreed within 0.05 eV on a centre and 1 point on a share nine times in ten, but another choice of orbitals often changes a share by 10 to 60% of itself, and typically moves a centre by 0.1 eV, or by 0.3 for an early metal's d and 0.7 for a metal's p."}, "notes": ["Our DFT code projects the states on free atoms' orbitals, made orthogonal by Löwdin's method, and our own script averages over energy, so counts and shares are approximate.", "A shell's centre is the mean energy of the middle 80% of its filled states, over all its element's atoms, and its marks are the means around their 10% and 90% points. Its count includes its share of the bonds, so a formally empty shell has one too.", "Energies are from the Fermi level, and states are counted down to −12 eV, or −17 for Zr 4d. A shell may have gaps between its marks, so its centre is a mean and needn't be a level. Weight in a distant band can pull a mark far out, and the centre too.", "Densities of states are of both spins, and are converged to about 5%, except beside narrow peaks and in dips. Those at the Fermi level are averaged over about 0.1 eV, so beside a steep edge they take in its tail.", "The rest of the states lies in shells that aren't named, such as most elements' outer s, or in no orbital, as between the atoms. Most metals' empty p shells aren't projected on, so their neighbours' counts and shares take in part of that weight."], "caution": "The crystal's structure or ground state is in some doubt; see the notes after the results.", "structure": {"cell": {"a": 4.704, "c": 3.911}, "sites": [["Zr", "1a", 0, 0, 0], ["Ni", "2c", "1/3", "2/3", 0], ["Ni", "3g", 0.5, 0, 0.5]], "relaxed_in": "r²SCAN", "starting_structure": "a calculated one from the Alexandria database"}, "values": {"filled_shells": {"Zr 4d": {"electrons_per_atom": 3.1, "centre_eV": -2.88, "lower_mark_eV": -5.1, "upper_mark_eV": -0.8}, "Ni 3d": {"electrons_per_atom": 8.8, "centre_eV": -2.21, "lower_mark_eV": -4.0, "upper_mark_eV": -0.7}}, "states_at_the_fermi_level_per_eV_per_atom": 0.8, "mean_states_per_eV_per_atom_in_ranges_from_the_fermi_level": {"−1.5 to 0 eV": 1.9, "−0.3 to 0 eV": 0.8, "0 to 0.3 eV": 0.87, "0 to 1.5 eV": 0.75}, "shares_at_the_fermi_level_percent": {"Ni 3d": 76, "Zr 4d": 11, "the rest": 12}, "states_at_the_fermi_level_per_eV_per_atom_of_its_element": {"Zr 4d": 0.55, "Ni 3d": 0.73}}, "ground_state": {"method": "r²SCAN", "program": "our DFT code", "energy_above_hull_meV_per_atom": 30, "magnetic_order": "ferromagnetic"}, "repeats": [{"of": "the analysis of the shells", "report": ["Our own script projected VASP's r²SCAN states of our DFT code's structure on free atoms' orbitals, made orthogonal by Löwdin's method, so counts and shares are approximate.", "Filled states per atom, of the shells that this analysis covers, with their centre, and in brackets their mean energies around the 10% and the 90% mark: Zr 4d, 3.1 electrons at −2.89 eV (−5.15 to −0.79); Ni 3d, 8.8 electrons at −2.21 eV (−4.00 to −0.70).", "Energies are from the Fermi level, and states are counted down to −12 eV, or −17 for Zr 4d. A shell may have gaps between its marks, and a little weight in a distant band can pull either one far out."]}, {"of": "the analysis of the Fermi level", "report": ["Our own script projected VASP's r²SCAN states of our DFT code's structure on free atoms' orbitals, made orthogonal by Löwdin's method, so counts and shares are approximate.", "States at the Fermi level, per eV and per atom of each element: Zr 4d 0.558 and Ni 3d 0.744. So the states there are 11% Zr 4d, 76% Ni 3d and 12% in other orbitals.", "All the states, of both spins, per eV and atom: 0.814 at the Fermi level. Below it they average 0.784 over 0.3 eV and 1.897 over 1.5 eV, and above it 0.869 and 0.756.", "Within 1.5 eV of the Fermi level, and averaged over about 0.1 eV, that density is highest (3.13) at −1.15 eV, and stays above half of that from −1.58 to −0.53 eV, which reaches beyond those 1.5 eV. It is lowest (0.44) at the upper end of that range."]}], "notes_on_the_results": {"notes": ["Within 1.5 eV of the Fermi level the density of states, per eV and atom and averaged over about 0.1 eV, is highest (3.15) at −1.15 eV. It stays above half of that from −1.58 to −0.53 eV, which reaches beyond those 1.5 eV. Within 1.5 eV of the Fermi level it is lowest (0.45) at the upper end of that range.", "The remaining notes are on the crystal's structure and ground state.", "The crystal lies 30 meV per atom above another structure of this formula, one from the Materials Project in space group F-43m.", "DFT often gives a metal weak moments that the real one lacks, so this one's may not be real."]}, "run_times": {"this_property": ["Our DFT code, r²SCAN single point with density of states (6 atoms, 9×9×9 k-mesh, 4,352-point k-mesh for the density of states, spin-polarised): 20 s on 16 vCPUs (AMD EPYC)."]}}